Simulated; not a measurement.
{"material": "amorphous Si₅₆La₃₀Mg₈K₆ oxide", "nominal_atomic_percent": {"K": 2.24, "La": 11.19, "Mg": 2.99, "O": 62.69, "Si": 20.9}, "how_its_cells_were_made": "The learned potential PET-MAD-S 1.6 cooled 6 melts of about 101 atoms (starting temperature 3600 to 4200 K) at 79 to 92 K/ps, with its pressure corrected to DFT's, to 45% of their starting temperature, and then to 300 K in a few ps. VASP, in r²SCAN+rVV10 without spin, then relaxed each glass's atoms and volume at 0 K. Springs kept the hot anions from pairing. So fast a quench leaves more disorder than a real glass has, and the composition may really crystallise or unmix.", "cell": "Number 5 of 6. One cell's values scatter about the glass's.", "atoms_in_the_cell": {"K": 2, "La": 12, "Mg": 3, "O": 64, "Si": 21}, "structure": {"method": "A learned potential's quench, last relaxed in r²SCAN+rVV10 by our DFT code.", "cubic_cell_side_angstrom": 11.35, "positions_angstrom": {"K": [[1.61, 3.72, 2.37], [11.18, 4.66, 10.01]], "La": [[2.81, 7.49, 0.82], [5.37, 8.89, 4.47], [2.14, 3.67, 6.95], [7.8, 8.1, 10.38], [0.56, 9.58, 4.23], [4.83, 1.42, 2.73], [6.99, 5.96, 6.35], [8.26, 2.1, 6.95], [7.48, 1.93, 0.04], [8.68, 3.57, 3.29], [10.69, 7.22, 1.51], [4.48, 0.07, 10.33]], "Mg": [[6.07, 9.77, 1.6], [3.51, 4.45, 9.87], [5.04, 0.29, 6.69]], "O": [[3.12, 9.64, 10.96], [11.14, 4.04, 7.32], [2.18, 5.49, 8.85], [1.85, 11.09, 6.04], [7.61, 7.75, 5.01], [10.94, 11.25, 1.55], [10.21, 0.11, 8.18], [9.91, 8.29, 3.55], [6.93, 3.99, 7.89], [9.45, 9.08, 9.22], [2.28, 11.33, 3.53], [8.44, 10.19, 4.51], [1.45, 10.01, 8.44], [1.1, 6.18, 0.59], [8.88, 3.71, 0.41], [9.71, 6.31, 6.66], [5.68, 2.52, 9.96], [1.66, 9.39, 2.03], [10.81, 0.21, 4.14], [1.93, 0.24, 10.26], [5.68, 7.86, 0.49], [0.41, 7.51, 5.61], [6.58, 4.66, 4.3], [6.51, 3.24, 2.12], [3.24, 0.49, 1.27], [10.65, 2.44, 2.64], [2.04, 2.26, 5.12], [1.5, 1.42, 8.02], [8.98, 4.06, 5.69], [6.33, 11.12, 3.41], [8.87, 5.64, 2.1], [0.29, 9.73, 10.9], [4.22, 3.63, 3.23], [9.36, 6.31, 10.98], [9.37, 9.16, 0.69], [4.26, 3.73, 8.1], [4.86, 6.85, 5.87], [10.26, 9.1, 6.77], [6.07, 0.2, 0.69], [6.23, 9.97, 9.31], [9.49, 0.11, 10.79], [11.3, 5.04, 4.89], [6.03, 1.68, 7.49], [8.69, 1.97, 9.27], [4.32, 5.68, 11.17], [4.22, 9.7, 2.41], [8.69, 0.76, 2.54], [2.37, 5.86, 5.52], [5.41, 5.81, 2.2], [2.81, 7.61, 7.46], [11.22, 1.9, 9.96], [7.07, 7.88, 8.0], [1.17, 6.77, 3.21], [5.67, 9.81, 6.6], [3.03, 8.42, 4.93], [7.26, 8.7, 2.7], [7.79, 1.5, 4.79], [1.86, 8.0, 9.91], [0.25, 7.11, 8.17], [4.18, 0.7, 5.04], [8.01, 10.4, 7.41], [6.99, 5.6, 0.05], [2.3, 2.92, 10.1], [3.67, 0.05, 8.0]], "Si": [[2.57, 0.77, 4.94], [2.82, 10.52, 2.12], [1.82, 7.04, 8.62], [10.38, 0.86, 2.75], [7.82, 0.18, 3.86], [2.12, 11.25, 7.65], [8.53, 5.26, 0.54], [10.31, 4.81, 6.21], [3.3, 7.23, 5.97], [10.36, 10.35, 0.32], [1.71, 9.77, 10.09], [5.63, 4.38, 3.02], [10.76, 7.56, 6.9], [1.45, 1.66, 9.69], [5.6, 6.24, 0.63], [1.0, 6.28, 4.68], [6.67, 9.45, 7.83], [9.94, 1.02, 9.52], [9.49, 9.98, 7.93], [8.37, 8.65, 3.88], [5.7, 3.03, 8.39]]}}, "density": {"method": "The volume that VASP's r²SCAN+rVV10 gave after the learned potential's quench.", "known_error": "It was 4% from the measured density (root mean square) in 45 oxide glasses and dense films.", "g_per_cm3": 3.9}, "thermal_conductivity": {"method": "Calculated by the harmonic theory of Allen and Feldman, in r²SCAN+rVV10 without spin, by our plane-wave PAW DFT code. That relaxed the cell's atoms again at its volume, to 0.003 eV/Å, and found its force constants by perturbation theory, at 500 eV and Γ. They were interpolated to 4×4×4 wavevectors, with the long-ranged forces of the Born charges. A mode's diffusivity sums its couplings to the others by the heat flux, and we gave that sum's delta function a Gaussian's standard deviation of 1.2 meV, which is four spacings of the lower half of the modes. The modes have Bose–Einstein statistics, and the structure is frozen at every temperature. Anharmonicity, the long free paths of sound waves, any electrons' heat and a film's interfaces are left out.", "known_error": "It usually reads low, and it failed its check on films. For about 55 bulk oxide glasses at room temperature, it gave a median 0.8 of the measured value, and 0.65 to 1.1 for eight in ten. About a quarter of those were measured as diffusivities, which we multiplied by our own heat capacities. For 19 oxide and nitride films the median was 0.8 too, but that range was 0.5 to 1.6, and it predicted the changes between one laboratory's films no better than assuming none. In–Zn and In–Ga–Zn oxides read 0.45 to 0.75, and no oxide of Hf or Zr could be checked. Other temperatures are nearly unchecked, and the cold values can be much lower still, as Si₃N₄'s was at 100 K.", "at_300_k_w_per_m_k": 0.603, "along_x_y_and_z_at_300_k_w_per_m_k": [0.639, 0.564, 0.607], "by_temperature_w_per_m_k": {"100 K": 0.348, "150 K": 0.45, "200 K": 0.518, "250 K": 0.567, "300 K": 0.603, "400 K": 0.652, "500 K": 0.683, "600 K": 0.703}}, "dielectric_response": {"method": "Perturbation theory in r²SCAN+rVV10 by our DFT code, on a shifted 2×2×2 mesh, with the ions' part from the harmonic modes at Γ. One soft mode can dominate that part in a cell.", "known_error": "These weren't themselves checked against measurements. In 356 oxide cells both constants were a median 2% above those of a method in VASP, whose static constant erred by about 25% against measured oxides. That one was 1.6 to 1.8 times too high for five of nine films with much La or Zr, and only 0.4 to 0.6 of the four highest measured constants, those of Nb₂O₅, SrTa₂O₆, LaLuO₃ and a bismuth borate.", "electronic_dielectric_constant": 2.93, "static_dielectric_constant": 11.5, "mean_born_charges_e": {"K": 1.24, "La": 3.94, "Mg": 2.03, "O": -1.91, "Si": 3.16}}, "run_times": ["r²SCAN+rVV10 relaxation, perturbation theory with a field and Allen–Feldman sums in our DFT code (102 atoms): 545 s on 16 vCPUs (AMD EPYC)."]}